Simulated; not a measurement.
{"material": "amorphous SiO₂/largely crystalline HfO₂ with an oxide layer of Ta, at 10.9×10¹⁴ cations/cm²", "family": "thinner and thicker dipole layers between amorphous silica and largely crystalline hafnia", "design": {"dopant": "Ta", "codopant": null, "share": 50, "cations": 12}, "added_cations_1e14_per_cm2": {"Ta": 10.88}, "method": "Learned potentials made this structure. NEP89 quenched the two films, and PET-MAD relaxed them, and then, with every mass set to 25 u, melted the middle of the stack at 5000 K, held it at 3200 K for 4.5 ps, cooled it to 1400 K in 9 ps and then to 100 K, and relaxed it. r²SCAN at 500 eV (PAW, Γ point, dipole correction) then relaxed it for up to 12 steps, towards 0.12 eV/Å. Atoms tagged 0 stayed where the potentials put them, and those tagged 2 moved as one body. The undoped stacks' and crystalline oxides' values were calculated beforehand in the DFT code, with the same PAW files. A threshold shift is the vacuum step of a blank, which is the same stack with a layer of HfO₂, less this stack's. The blank's layer has as many cations as this one. What HSE06 adds to the blank is taken from a blank with eight. No cell was tested for whether bonds still join the silica to the hafnia.", "check_against_measurements": "At this dose the method failed its check. With La, Al and Y, mean shifts from the blank were 0.37 V off, where predicting no shift gives 0.29, though the three came out in the measured order. From the stack with no layer, which wasn't the check's zero, they were 0.20 V off. The measured values were interpolated or scaled from other doses, and the other elements and quantities are unchecked at this one. Measured with Ta alone, in other stacks: about +0.1 V from a cap of unknown dose (Sato et al., VLSI Symposium 2008).", "limits": "There is no silicon channel, gate metal or fixed charge, and the layer was put at the interface by hand. The potentials have no explicit long-range electrostatics. PET-MAD's energies favour large dipoles more than r²SCAN's do, so it probably exaggerates differences between layers. The slab's free faces can set its gap. The melt's height is fixed by an assumed volume for each oxide, which the added thickness mostly repeats.", "note": "This is one small glass. Its step scatters from glass to glass by 0.6 to 1.2 V, depending on the layer, so only the mean of many is a prediction. A state's shares are as the DFT code divides it among the atoms, and another division would give other shares.", "zero_of_the_shifts": "The blank only adds HfO₂ to HfO₂, which should shift nothing, yet its vacuum step lies 0.41 ± 0.05 V from that of the stack with no layer, for an unknown cause. So the zero of these shifts is unsure by about that much, and those from the blank were mostly more negative than the measured ones. This layer's mean shift is negative from the blank and positive from the stack with no layer, so the calculation doesn't show which way it moves a threshold.", "threshold_shift_of_all_cells_V": {"mean": -0.365, "standard_error": 0.061, "cells": 128, "mean_from_the_stack_with_no_layer": 0.045}, "r2SCAN": {"vacuum_step_hafnia_less_silica_eV": -0.66, "slab_gap_eV": 3.193, "highest_filled_state_shares": {"O": 0.94, "Si": 0.0, "Hf": 0.05, "Ta": 0.01}, "lowest_empty_state_shares": {"O": 0.33, "Si": 0.01, "Hf": 0.01, "Ta": 0.64}, "threshold_shift_V": -1.149, "largest_force_left_eV_per_angstrom": 0.551, "dopants": {"Ta": {"effective_coordination_number": 5.02, "oxygen_bond_angstrom": 1.94, "share_of_its_oxygens_on_Si": 0.2, "share_of_its_oxygens_on_Hf": 0.5}}, "Si_O_Si_bridges": 43, "oxygens_on_one_Si": 10, "O_O_bonds": 0}, "structure_from_the_learned_potentials": {"cell_angstrom": [10.5, 10.5, 31.0], "elements": "O Si Si Si O O O Si O O O Si Si O Si O Si Si Si O Si O O Si O O O Si Si O O O O O Si O O Si O O Si O O O O Si O O Si O O O O Si O Si O O O Si Si O O Si O O O O O O O O Hf O O Hf O O O O Hf O O Hf Hf O Hf O O O Hf O Hf O O O O O Hf O Hf O O O Hf O O Hf O O Hf Hf O O Hf O O O O Hf Hf O O O O Hf O Hf O O Hf O O O Hf O O O Hf O Hf O O Hf Ta O O Ta O Ta O Ta O Ta O O O Ta O Ta O O O O O O O Ta O O Ta O O Ta O O O O Ta O O O O Ta O O", "tags": "111000111110010001101110010110011100010110000011001010110000011100100001212122111212211222111112212121112212111121222211221111222212112222221121111111111111111111111111111111111111111111", "positions_angstrom": [[0.409, 2.009, 12.649], [3.046, 4.454, 11.044], [6.688, 7.067, 8.992], [1.159, 3.825, 5.789], [6.919, 7.622, 5.804], [6.469, 1.469, 6.026], [9.903, 4.383, 9.767], [7.506, 2.818, 11.681], [8.144, 8.266, 12.232], [5.728, 9.324, 12.525], [4.013, 7.462, 13.172], [8.874, 3.632, 6.114], [10.361, 4.846, 8.289], [5.911, 2.609, 11.693], [3.841, 4.795, 5.593], [1.033, 4.197, 7.375], [7.846, 0.888, 6.703], [8.218, 0.778, 9.805], [3.341, 10.009, 10.048], [4.77, 3.497, 5.194], [8.758, 5.258, 10.574], [7.378, 10.242, 10.709], [4.482, 3.335, 16.775], [8.081, 8.376, 6.688], [1.217, 0.791, 8.025], [8.004, 4.359, 11.704], [1.856, 8.238, 7.206], [4.846, 8.715, 13.752], [0.544, 10.449, 9.218], [8.982, 2.022, 6.408], [10.392, 9.069, 8.658], [3.488, 5.992, 11.188], [6.204, 7.854, 10.347], [9.615, 6.396, 11.326], [2.26, 1.358, 6.923], [3.602, 4.779, 7.192], [3.718, 9.927, 8.416], [6.881, 8.878, 11.446], [2.317, 4.683, 5.0], [9.817, 0.62, 9.998], [4.498, 1.886, 11.91], [7.567, 8.204, 8.248], [1.594, 2.268, 5.774], [10.159, 4.002, 5.163], [4.715, 6.122, 5.271], [6.066, 3.047, 6.077], [1.523, 4.52, 11.696], [4.138, 0.752, 10.782], [0.318, 7.854, 7.682], [0.245, 6.421, 8.455], [1.751, 10.263, 10.262], [8.157, 9.908, 6.147], [4.402, 1.368, 13.43], [4.162, 3.597, 8.134], [7.939, 2.292, 10.23], [3.036, 7.424, 11.851], [7.372, 3.883, 5.552], [3.384, 2.216, 7.735], [7.768, 0.681, 8.289], [3.17, 9.232, 7.04], [5.41, 7.195, 6.281], [3.701, 3.989, 9.63], [7.621, 5.847, 9.545], [2.961, 9.737, 15.912], [5.585, 6.609, 7.796], [2.811, 0.039, 6.146], [3.531, 8.588, 10.814], [9.612, 7.793, 6.561], [8.996, 4.578, 7.437], [4.389, 8.449, 6.349], [5.712, 3.369, 7.649], [0.039, 4.424, 14.386], [4.267, 0.013, 25.571], [9.794, 3.399, 19.909], [5.739, 0.014, 24.186], [5.984, 1.904, 20.53], [2.974, 8.771, 25.943], [8.26, 7.012, 23.992], [4.001, 5.229, 18.78], [7.155, 8.867, 22.381], [0.606, 1.818, 20.585], [8.263, 3.513, 23.993], [3.702, 8.839, 17.041], [4.267, 3.514, 25.574], [6.851, 5.266, 24.478], [4.366, 1.449, 21.752], [7.883, 7.337, 18.455], [5.734, 7.015, 24.184], [0.168, 1.763, 25.994], [0.168, 8.765, 25.997], [0.858, 2.074, 16.764], [2.229, 5.174, 22.262], [8.6, 3.548, 21.919], [7.074, 1.778, 22.326], [8.149, 1.828, 17.934], [3.014, 0.015, 23.985], [5.415, 8.762, 25.999], [9.008, 8.685, 19.29], [9.519, 3.513, 25.574], [9.708, 8.894, 22.017], [1.601, 5.268, 24.472], [1.854, 1.876, 22.343], [2.288, 3.082, 20.121], [0.486, 6.988, 21.013], [1.604, 1.766, 24.471], [0.483, 7.017, 24.181], [5.009, 6.191, 16.464], [6.854, 1.764, 24.479], [4.84, 3.766, 20.766], [7.984, 6.431, 20.315], [4.093, 7.213, 18.229], [9.115, 6.887, 21.962], [5.739, 3.515, 24.187], [4.687, 6.34, 21.626], [1.603, 8.766, 24.47], [0.488, 0.016, 24.18], [0.166, 5.265, 25.997], [5.412, 5.265, 26.0], [7.33, 3.517, 20.173], [3.19, 3.44, 21.927], [9.517, 7.014, 25.574], [8.265, 0.008, 23.993], [7.337, 0.417, 20.042], [9.705, 1.859, 22.041], [2.919, 7.574, 19.777], [8.294, 10.375, 21.906], [3.012, 3.516, 23.99], [9.522, 0.012, 25.573], [8.226, 5.266, 25.947], [8.228, 1.766, 25.949], [0.597, 8.863, 20.463], [2.972, 5.27, 25.943], [9.647, 10.001, 16.973], [9.847, 0.16, 20.283], [6.853, 8.764, 24.477], [3.008, 7.024, 23.988], [0.487, 3.516, 24.182], [2.976, 1.767, 25.942], [4.264, 7.016, 25.572], [5.416, 1.764, 26.0], [2.866, 7.048, 21.719], [0.927, 8.552, 18.416], [8.226, 8.764, 25.95], [6.057, 5.496, 20.64], [6.789, 9.959, 15.849], [1.461, 9.141, 15.628], [8.131, 0.006, 14.711], [0.197, 8.35, 16.79], [9.743, 5.066, 22.323], [4.257, 2.195, 15.163], [0.21, 1.329, 18.433], [8.849, 0.142, 18.592], [2.508, 3.017, 14.614], [3.19, 10.422, 21.938], [2.108, 3.32, 17.553], [3.434, 3.149, 11.972], [0.668, 6.451, 16.49], [10.005, 7.718, 12.632], [1.455, 7.563, 12.237], [8.582, 3.648, 18.448], [5.475, 3.552, 14.605], [8.878, 7.491, 16.572], [10.214, 9.679, 12.986], [5.922, 7.132, 18.992], [10.456, 1.4, 15.096], [3.736, 9.632, 14.481], [5.976, 8.523, 14.953], [9.573, 0.814, 13.607], [1.936, 0.083, 20.464], [7.7, 5.195, 15.492], [1.219, 3.514, 13.309], [8.91, 5.541, 17.949], [4.729, 1.897, 18.948], [3.617, 3.405, 18.66], [1.839, 8.834, 22.327], [9.781, 6.9, 14.221], [7.047, 5.102, 22.338], [5.574, 0.846, 15.864], [9.586, 5.543, 15.922], [4.268, 9.062, 21.619], [2.77, 0.875, 16.187], [7.213, 9.489, 17.614], [9.878, 3.641, 16.839], [5.961, 4.673, 16.167], [8.222, 1.943, 12.844], [6.749, 4.223, 17.829]]}, "structure_after_r2SCAN": {"cell_angstrom": [10.5, 10.5, 31.0], "elements": "O Si Si Si O O O Si O O O Si Si O Si O Si Si Si O Si O O Si O O O Si Si O O O O O Si O O Si O O Si O O O O Si O O Si O O O O Si O Si O O O Si Si O O Si O O O O O O O O Hf O O Hf O O O O Hf O O Hf Hf O Hf O O O Hf O Hf O O O O O Hf O Hf O O O Hf O O Hf O O Hf Hf O O Hf O O O O Hf Hf O O O O Hf O Hf O O Hf O O O Hf O O O Hf O Hf O O Hf Ta O O Ta O Ta O Ta O Ta O O O Ta O Ta O O O O O O O Ta O O Ta O O Ta O O O O Ta O O O O Ta O O", "tags": "111000111110010001101110010110011100010110000011001010110000011100100001212122111212211222111112212121112212111121222211221111222212112222221121111111111111111111111111111111111111111111", "positions_angstrom": [[0.471, 1.959, 12.497], [3.069, 4.467, 11.003], [6.708, 7.043, 8.979], [1.159, 3.825, 5.789], [6.919, 7.622, 5.804], [6.469, 1.469, 6.026], [9.907, 4.339, 9.745], [7.534, 2.816, 11.677], [8.196, 8.211, 12.182], [5.8, 9.295, 12.458], [4.126, 7.364, 13.091], [8.874, 3.632, 6.114], [10.361, 4.846, 8.289], [5.926, 2.671, 11.665], [3.841, 4.795, 5.593], [1.033, 4.197, 7.375], [7.846, 0.888, 6.703], [8.233, 0.785, 9.796], [3.357, 10.033, 10.039], [4.77, 3.497, 5.194], [8.778, 5.233, 10.554], [7.427, 10.213, 10.68], [4.694, 3.193, 16.68], [8.081, 8.376, 6.688], [1.217, 0.791, 8.025], [8.052, 4.35, 11.705], [1.856, 8.238, 7.206], [4.974, 8.612, 13.669], [0.551, 10.448, 9.219], [8.982, 2.022, 6.408], [10.392, 9.069, 8.658], [3.515, 6.003, 11.079], [6.226, 7.818, 10.329], [9.686, 6.373, 11.234], [2.26, 1.358, 6.923], [3.602, 4.779, 7.192], [3.718, 9.927, 8.416], [6.95, 8.838, 11.398], [2.317, 4.683, 5.0], [9.834, 0.648, 9.982], [4.535, 1.912, 11.863], [7.567, 8.204, 8.248], [1.594, 2.268, 5.774], [10.159, 4.002, 5.163], [4.715, 6.122, 5.271], [6.066, 3.047, 6.077], [1.539, 4.485, 11.576], [4.136, 0.82, 10.711], [0.318, 7.854, 7.682], [0.245, 6.421, 8.455], [1.763, 10.25, 10.254], [8.157, 9.908, 6.147], [4.435, 1.298, 13.333], [4.162, 3.597, 8.134], [7.922, 2.292, 10.21], [3.118, 7.424, 11.794], [7.372, 3.883, 5.552], [3.384, 2.216, 7.735], [7.768, 0.681, 8.289], [3.17, 9.232, 7.04], [5.41, 7.195, 6.281], [3.751, 3.939, 9.638], [7.639, 5.82, 9.523], [3.107, 9.605, 15.788], [5.585, 6.609, 7.796], [2.811, 0.039, 6.146], [3.602, 8.629, 10.804], [9.612, 7.793, 6.561], [8.996, 4.578, 7.437], [4.389, 8.449, 6.349], [5.712, 3.369, 7.649], [0.146, 4.327, 14.219], [4.655, -0.224, 25.367], [10.03, 3.223, 19.697], [6.128, -0.223, 23.982], [6.242, 1.635, 20.394], [3.363, 8.534, 25.739], [8.648, 6.776, 23.787], [4.135, 5.144, 18.633], [7.704, 8.528, 22.125], [0.897, 1.636, 20.356], [8.651, 3.276, 23.789], [3.879, 8.714, 16.895], [4.656, 3.277, 25.369], [7.24, 5.03, 24.273], [4.675, 1.458, 21.752], [8.104, 7.188, 18.316], [6.123, 6.778, 23.98], [0.556, 1.526, 25.79], [0.556, 8.528, 25.792], [1.102, 2.02, 16.564], [2.45, 4.899, 22.116], [8.888, 3.388, 21.707], [7.419, 1.525, 22.133], [8.395, 1.669, 17.7], [3.402, -0.222, 23.781], [5.803, 8.526, 25.795], [9.295, 8.502, 19.097], [9.908, 3.276, 25.37], [10.215, 8.772, 21.798], [1.989, 5.031, 24.268], [2.171, 1.632, 22.128], [2.544, 2.908, 19.966], [0.852, 6.809, 20.829], [1.993, 1.529, 24.266], [0.872, 6.78, 23.977], [5.172, 6.063, 16.317], [7.243, 1.527, 24.275], [5.077, 3.616, 20.492], [8.218, 6.265, 20.145], [4.289, 7.111, 18.12], [9.391, 6.841, 21.753], [6.128, 3.278, 23.982], [4.89, 6.249, 21.338], [1.992, 8.529, 24.265], [0.877, -0.221, 23.976], [0.554, 5.028, 25.792], [5.801, 5.028, 25.795], [7.567, 3.265, 19.986], [3.5, 3.204, 21.743], [9.905, 6.778, 25.369], [8.654, -0.229, 23.789], [7.691, 0.244, 19.861], [10.019, 1.667, 21.807], [3.105, 7.574, 19.663], [8.716, 10.181, 21.678], [3.4, 3.279, 23.785], [9.91, -0.225, 25.368], [8.614, 5.03, 25.743], [8.616, 1.529, 25.744], [1.05, 8.662, 20.163], [3.36, 5.033, 25.739], [9.853, 9.796, 16.765], [10.203, -0.048, 20.036], [7.241, 8.528, 24.272], [3.396, 6.787, 23.783], [0.875, 3.28, 23.977], [3.364, 1.53, 25.738], [4.652, 6.779, 25.368], [5.804, 1.527, 25.795], [2.993, 6.724, 21.535], [1.202, 8.337, 18.13], [8.614, 8.527, 25.745], [6.305, 5.342, 20.459], [6.898, 9.837, 15.737], [1.642, 8.984, 15.41], [8.236, -0.1, 14.611], [0.384, 8.156, 16.547], [9.934, 4.956, 22.073], [4.367, 2.062, 15.093], [0.445, 1.182, 18.187], [9.138, -0.013, 18.39], [2.538, 2.862, 14.602], [3.549, 10.319, 21.666], [2.348, 3.175, 17.471], [3.459, 3.188, 11.999], [0.858, 6.254, 16.279], [10.09, 7.696, 12.528], [1.546, 7.552, 12.158], [8.754, 3.465, 18.299], [5.533, 3.455, 14.477], [9.048, 7.296, 16.425], [10.292, 9.661, 12.82], [6.137, 6.992, 18.809], [10.592, 1.281, 14.967], [3.885, 9.556, 14.365], [6.112, 8.379, 14.841], [9.641, 0.756, 13.517], [2.261, -0.057, 20.206], [7.855, 5.044, 15.324], [1.339, 3.404, 13.179], [9.112, 5.359, 17.801], [4.96, 1.707, 18.831], [3.897, 3.272, 18.549], [2.407, 8.639, 22.095], [9.938, 6.877, 14.114], [7.245, 4.835, 22.132], [5.689, 0.74, 15.733], [9.743, 5.373, 15.802], [4.919, 9.484, 20.98], [2.923, 0.731, 16.082], [7.42, 9.353, 17.462], [10.076, 3.516, 16.656], [6.127, 4.559, 16.018], [8.255, 1.907, 12.802], [6.918, 4.118, 17.702]]}, "run_times": ["melt and quench of 2 cells with the learned potential PET-MAD, 64 runs (186 atoms): 2,757 to 5,511 s each on 4 vCPUs (AMD EPYC, Intel Xeon).", "r²SCAN relaxation, 128 runs (186 atoms): 140 to 1,916 s each on 16 vCPUs (AMD EPYC, Intel Xeon).", "HSE06 single point, 4 runs (186 atoms): 699 to 1,373 s each on 16 vCPUs (AMD EPYC, Intel Xeon)."]}